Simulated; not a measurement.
{"formula": "Sc6Ru7Al16", "space_group": "Fm-3m", "property": "thermal expansion", "method": {"name": "the quasi-harmonic approximation to first order (Grüneisen's relation), by finite displacements in r²SCAN", "program": "The DFT code for the forces and stresses, with our own scripts for the phonons and their sums", "known_error": "In our test of r²SCAN on 24 metals, mostly elements, the mean coefficient near 300 K was typically 10% from the measured one, and nine in ten were within 27%."}, "notes": ["The phonons are frozen waves at one special wavevector, in a supercell of 58 atoms, with the crystal pulled and pushed by up to 0.8%.", "The modes and the stiffness are kept as at 0 K, so above 300 K a real crystal's coefficient usually rises further than these do.", "The full quasi-harmonic approximation, which lets the crystal soften as it swells and here, as a simplification, takes each frequency as a straight line in the strain, is no surer than the first order.", "In our test, a finer set of wavevectors typically moved the Grüneisen parameter of a group of modes by under 0.1, but by up to 0.4, and its mean frequency by up to 6%.", "The listed modes are at the volume of 0 K, and their Grüneisen parameters are for pressure from all sides. A single mode's is less sure than a group's, above all at a low frequency.", "Left out are defects, melting and other changes of phase, and any anharmonicity beyond the modes' shift with strain.", "A mean coefficient is over the directions, and at one temperature unless a range is named. The bulk moduli are Reuss's bound. Those at 0 and 300 K are the static lattice's at those temperatures' volumes, so they have only the softening that comes from swelling. The modes are grouped by frequency, and their Grüneisen parameters are weighted by heat capacity. Those, the thermal pressures and any compliances are at the volume of 0 K with zero-point motion, and the mean coefficient is the thermal pressure over three times the modulus there."], "values": {"mean_linear_expansion_at_300_K_1e-6_per_K": 9.0, "mean_linear_expansion_by_temperature_1e-6_per_K": {"100 K": 4.7, "200 K": 7.9, "300 K": 9.0, "400 K": 9.5, "500 K": 9.7, "700 K": 10.0, "1000 K": 10.1, "1300 K": 10.2}, "mean_linear_expansion_from_300_to_1000_K_1e-6_per_K": 9.8, "fully_quasi_harmonic_expansion_at_300_K_1e-6_per_K": 9.4, "mean_gruneisen_parameter_at_300_K": 1.6, "mean_frequency_by_third_of_the_modes_cm-1": {"lowest": 131, "middle": 234, "highest": 335}, "gruneisen_parameter_by_third_of_the_modes": {"lowest": 1.7, "middle": 1.5, "highest": 1.6}, "part_of_mean_expansion_by_third_of_the_modes_1e-6_per_K": {"lowest": 3.4, "middle": 2.8, "highest": 2.8}, "thermal_pressure_at_300_K_MPa_per_K": 3.7, "zero_point_swelling_percent_of_volume": 0.5, "volume_at_300_K_Å3_per_atom": 16.26, "density_at_300_K_g_per_cm3": 4.96, "static_bulk_modulus_GPa": 139, "bulk_modulus_at_0_K_GPa": 137, "bulk_modulus_at_300_K_GPa": 134, "heat_capacity_at_constant_pressure_at_300_K_J_per_K_mol_atoms": 22.9, "specific_heat_at_300_K_J_per_g_K": 0.472, "electrons_part_of_heat_capacity_J_per_K_mol_atoms": 0.4, "calculated_wavevectors": [{"at": "X", "modes_as_cm-1_and_gruneisen_parameter": [[67, 1.8], [98, 1.6], [98, 1.6], [101, 1.5], [101, 1.5], [113, 1.3], [113, 1.3], [118, 1.9], [118, 1.9], [121, 1.8], [124, 2.7], [128, 1.1], [128, 2.1], [128, 2.1], [128, 1.9], [131, 1.0], [138, 1.6], [138, 1.6], [141, 1.6], [141, 1.6], [142, 1.9], [146, 1.9], [153, 1.1], [155, 1.6], [162, 1.5], [162, 2.0], [162, 2.0], [169, 2.2], [169, 1.7], [169, 1.7], [170, 1.2], [176, 1.43], [180, 1.17], [192, 1.86], [193, 1.64], [193, 1.64], [202, 1.49], [202, 1.49], [203, 1.8], [224, 1.42], [238, 0.91], [251, 1.92], [252, 1.29], [254, 1.37], [254, 1.37], [256, 1.35], [256, 1.35], [256, 1.23], [257, 1.69], [259, 1.9], [262, 1.57], [262, 1.57], [267, 1.24], [271, 1.36], [274, 1.48], [274, 1.48], [275, 1.67], [275, 1.67], [279, 1.5], [280, 1.43], [287, 1.87], [287, 1.87], [292, 1.46], [294, 1.61], [294, 1.61], [295, 1.87], [300, 1.4], [300, 1.4], [306, 1.41], [317, 1.77], [323, 2.0], [343, 1.53], [347, 1.7], [349, 1.6], [349, 1.6], [351, 1.57], [351, 1.57], [365, 1.72], [370, 1.59], [372, 1.76], [374, 1.74], [379, 1.74], [379, 1.74], [381, 1.66], [381, 1.66], [382, 1.49], [384, 1.65]]}]}, "structure": {"cell": {"a": 12.315}, "sites": [["Sc", "24e", 0.289, 0, 0], ["Ru", "4a", 0, 0, 0], ["Ru", "24d", 0, 0.25, 0.25], ["Al", "32f", 0.1205, 0.1205, 0.1205], ["Al", "32f", 0.3351, 0.3351, 0.3351]], "relaxed_in": "r²SCAN", "starting_structure": "a calculated one from the Materials Project"}, "ground_state": {"method": "r²SCAN", "program": "dft", "energy_above_hull_meV_per_atom": 11, "magnetic_order": "none"}, "notes_on_the_results": {"notes": ["The wavevectors were chosen by the learned potentials PET-OMAD and PET-MAD, which give 10.5 and 11.3 × 10⁻⁶/K for the mean coefficient at 300 K, on structures that the potentials relaxed and DFT didn't. In our tests on smaller cells such a set typically missed a denser one's mean coefficient by 1%, and one time in ten by 4%.", "No mode at these wavevectors has a negative Grüneisen parameter.", "In DFT the crystal has no imaginary mode at the wavevectors that were calculated for these numbers, near the volume that zero-point motion gives it. The electrons are smeared by 0.25 eV, which can hide an instability that comes from states near the Fermi level. The crystal is stable throughout the zone in the learned potentials PET-OMAD, PET-MAD and PET-OMat, on structures that the potentials relaxed and DFT didn't.", "A separate calculation of its harmonic spectrum, by frozen waves, found no imaginary mode at its own wavevectors."]}, "run_times": {"this_property": ["The learned potential PET-OMAD, relaxation, and quasi-harmonic phonons in supercells (29-atom unit cell): 4.3 min on 4 vCPUs (AMD EPYC).", "The learned potential PET-MAD, relaxation, and quasi-harmonic phonons in supercells (29-atom unit cell): 5.0 min on 4 vCPUs (AMD EPYC).", "The learned potential PET-OMat, relaxation, and quasi-harmonic phonons in supercells (29-atom unit cell): 4.4 min on 4 vCPUs (AMD EPYC).", "r²SCAN single point, 12 runs (29 atoms, 5×5×5 k-mesh): 19 to 25 s each on 4 vCPUs (AMD EPYC), summing to 4.3 min.", "r²SCAN single point, 16 runs (58 atoms, 36 k-points): 38 to 69 s each on 16 vCPUs, summing to 15 min.", "Together these used 5.2 vCPU-hours."]}}